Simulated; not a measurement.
{"formula": "Ag6InSb", "space_group": "P4/mmm", "property": "electric field gradients and quadrupole couplings", "method": {"name": "r²SCAN", "program": "dft", "known_error": "In our tests on 74 crystals, 83 quadrupole couplings of various elements lay typically 10% from the measured ones, and within 25% four times in five, though small ones can be far off."}, "notes": ["The gradients are for atoms at rest. Vzz is the tensor's principal value of largest size. A coupling is the size of eQVzz/h, for the isotope's tabulated quadrupole moment Q (Stone, IAEA, INDC(NDS)-0833, 2021). A site's number counts its element's sites in the structure's order.", "Spin–orbit coupling is left out, which can move the gradients at and beside In and Sb. In our tests it moved some heavy elements' by next to nothing, and Bi's in Bi₂Se₃ by over half."], "caution": "Some of these results are doubtful; see the notes after them.", "structure": {"cell": {"a": 4.197, "c": 8.561}, "sites": [["Ag", "1a", 0, 0, 0], ["Ag", "1b", 0, 0, 0.5], ["Ag", "4i", 0, 0.5, 0.2442], ["In", "1c", 0.5, 0.5, 0], ["Sb", "1d", 0.5, 0.5, 0.5]], "relaxed_in": "r²SCAN", "starting_structure": "a calculated one from the Alexandria database"}, "values": {"sites": {"Ag1": {"Vzz_1e21_V_per_m2": -4.47, "asymmetry": 0.0}, "Ag2": {"Vzz_1e21_V_per_m2": 0.62, "asymmetry": 0.0}, "Ag3": {"Vzz_1e21_V_per_m2": -1.97, "asymmetry": 0.29}, "In": {"Vzz_1e21_V_per_m2": -1.42, "asymmetry": 0.0, "isotope": "115In", "quadrupole_coupling_size_MHz": 26.5, "highest_NQR_line_MHz": 4.41}, "Sb": {"Vzz_1e21_V_per_m2": 2.83, "asymmetry": 0.0, "Vzz_axis": "along c", "isotope": "121Sb", "quadrupole_coupling_size_MHz": 37.2, "highest_NQR_line_MHz": 11.1}}}, "ground_state": {"method": "r²SCAN", "program": "dft", "energy_above_hull_meV_per_atom": 64, "magnetic_order": "none"}, "notes_on_the_results": {"notes": ["By Löwdin's projections, Sb's p orbital along the axis of Vzz holds 1.30 electrons, and the two across it 1.32 each on average. These counts move charge from anions to cations, so they compare only between sites with like neighbours, and to about 0.03 electron. In our tests an imbalance of under 0.2 electron followed the gradient poorly.", "At Ag1, Ag2, Ag3 and In, a coarser mesh of k-points may change the gradient by up to a quarter, or by 0.04 × 10²¹ V/m² where it is small."]}, "run_times": {"this_property": ["r²SCAN single point with electric field gradients (8 atoms, 2,700 k-points): 18 s on 16 vCPUs (Intel Xeon).", "r²SCAN single point with electric field gradients (8 atoms, 1,210 k-points): 33 s on 4 vCPUs (Intel Xeon).", "r²SCAN single point (8 atoms, 576 k-points): 74 s on 4 vCPUs (Intel Xeon).", "Together these used 12 vCPU-minutes."]}}